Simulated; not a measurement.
{"formula": "Mn2ZnGe", "space_group": "P4/mmm", "property": "magnetic moments under pressure", "method": {"name": "r²SCAN, from cells of slightly less and more volume with the shape and atoms relaxed, at 0 K", "program": "dft", "known_error": "In our tests of r²SCAN on three strongly magnetic metals, the net moment's fall with pressure was within 12% of the measured one in two of them, but three times too small in YFe₂, and in 29 crystals whose d ln m/d ln V was 1 or more, another meta-GGA found no magnetic order in half, and typically differed by a factor of two in the rest."}, "notes": ["r²SCAN can give V, Cr or Mn moments that are too large, or that the real metal lacks, and may then make it far too soft. In one test, on ten metals in which a third or more of the atoms were of those elements and had at least 1 μB, three bulk moduli were 24 to 43% below the measured ones, and the rest within 18%.", "The remaining notes are on the crystal's structure and ground state.", "r²SCAN can give a metal moments that are too large, or that the real one lacks, and can choose the wrong order.", "r²SCAN's large moments on Mn made several metals' volumes over 5% too large in our tests."], "caution": "The crystal's structure or ground state is in some doubt; see the notes after the results.", "values": {"log_moment_slope_with_log_volume": 0.74, "hydrostatic_bulk_modulus_GPa": 95.6}, "structure": {"cell": {"a": 3.927, "c": 3.647}, "sites": [["Mn", "2e", 0, 0.5, 0.5], ["Zn", "1a", 0, 0, 0], ["Ge", "1c", 0.5, 0.5, 0]], "relaxed_in": "r²SCAN", "starting_structure": "a calculated one from the Alexandria database"}, "ground_state": {"method": "r²SCAN", "program": "dft", "energy_above_hull_meV_per_atom": 34, "magnetic_order": "antiferromagnetic"}, "notes_on_the_results": {"notes": ["With 2% less and more volume (steps of 0.02 in ln V), and the shape and atoms relaxed, in the same magnetic order, the pressure changes by +2.01 and −1.82 GPa, which is a bulk modulus of 95.6 GPa. Each 1% of volume changes a by 0.31% and c by 0.37%.", "The integral of the spin density's size, which is 1.91 μB per atom, changes by −1.50% when squeezed and by +1.46% when stretched, so d ln m/d ln V is 0.74.", "The remaining notes are on the crystal's structure and ground state.", "Against the structure on which the magnetic orders were first compared, the lowest one's relaxation strains the crystal by up to 3.6%."]}, "run_times": {"this_property": ["r²SCAN relaxation in a fixed cell, 7 runs (8 atoms, 810 k-points, spin-polarised, 1 step): 5 to 17 s each on 16 vCPUs, summing to 86 s."]}}